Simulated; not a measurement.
{"formula": "BaCoRuO5", "space_group": "P-1", "property": "magnetic ground state among collinear orders", "method": {"name": "r²SCAN+U (U = 2.3 eV on Co)", "program": "dft", "known_error": "On oxides and halides with a U in our tests, it told rightly whether a magnet has a net moment or is an antiferromagnet in 158 of 184, missed measured ordered moments by 0.3 μB on average, and gave an order to 10 of 11 that really have none. Its competing phases and elements may have used one too. Put on one zero, their energies agreed within 0.13 meV per atom in nine of ten, but about one magnetic run in fifty ended in another state."}, "notes": ["The moments are spins alone, and a site's is that within a sphere whose radius is about 0.4 of its atom's shortest bond. That holds only a third to three quarters of a 4d or 5d ion's spin.", "A label such as Ru2 counts that element's sites, in the structure's order."], "caution": "Some of these results are doubtful; see the notes after them.", "structure": {"cell": {"a": 5.579, "b": 5.865, "c": 7.328, "alpha": 108.47, "beta": 97.26, "gamma": 109.05}, "sites": [["Ba", "2i", 0.3595, 0.693, 0.1911], ["Co", "2i", 0.3062, 0.6635, 0.6937], ["Ru", "1a", 0, 0, 0], ["Ru", "1b", 0, 0, 0.5], ["O", "2i", 0.0324, 0.1399, 0.7898], ["O", "2i", 0.0797, 0.7078, 0.8556], ["O", "2i", 0.2606, 0.8589, 0.5465], ["O", "2i", 0.2667, 0.3303, 0.5436], ["O", "2i", 0.3778, 0.2085, 0.115]], "relaxed_in": "r²SCAN+U (U = 2.3 eV on Co)", "starting_structure": "a calculated one from the Alexandria database"}, "values": {"magnetic_order": "ferrimagnetic", "kind_of_order_is_decided_in_this_method": true, "net_moment_μB_per_formula_unit": 1.0, "magnetisation_T": 0.11, "site_moments_μB": {"Co": 2.69, "Ru2": -1.39, "Ru1": -1.43, "O1": -0.18, "O3": 0.03, "O4": 0.06, "O5": 0.06}, "list_of_orders": [{"order": "the ground state's order (spins opposed in all of the Co–Ru pairs at 3.49 Å, all at 3.65 Å, none of the Ru–Ru pairs at 3.68 Å and none of the Co–Co pairs at 4.15 Å)", "energy_meV_per_magnetic_atom": 0}, {"order": "spins opposed in 3/4 of the Co–Ru pairs at 3.49 Å, 3/4 at 3.65 Å, half of the Ru–Ru pairs at 3.68 Å and none of the Co–Co pairs at 4.15 Å", "energy_meV_per_magnetic_atom": 26}, {"order": "spins opposed in half of the Co–Ru pairs at 3.49 Å, all at 3.65 Å, all of the Ru–Ru pairs at 3.68 Å and half of the Co–Co pairs at 4.15 Å", "energy_meV_per_magnetic_atom": 27}]}, "ground_state": {"method": "r²SCAN+U", "program": "dft", "energy_above_hull_meV_per_atom": 61}, "notes_on_the_results": {"notes": ["By their coarse meshes of k-points, the list's energies can be several meV off.", "The crystal's relaxation began in space group C2/c with 16 atoms in the primitive cell, and didn't keep that symmetry.", "Spins are opposed in all of the Co–Ru2 pairs at 3.41 Å and in all at 3.49 Å. The pairs that O bridges at over 140° are Co–O–Ru at 3.73 Å (154°), all opposed.", "This is the lowest state found from 13 collinear starts. The list's distances and energies, per Co or Ru atom, are from rougher runs with fewer k-points, on the structure to which parallel spins first relaxed. Some spins of a parallel start turned over by themselves, so there is no relaxed parallel state to compare with. The list leaves out further states, from +54 up.", "The state that parallel spins led to gains 68 meV per Co or Ru atom by a distortion that changes the crystal's symmetry, to which an opposed order led.", "The electrons with a U may settle in several states, and this is the lowest that a search found in this cell.", "The crystal has moments on Ru, which has no U, and in our tests on such compounds the gap in r²SCAN+U was typically a third of HSE06's.", "The ground state leaves out spin–orbit coupling, which is strong on Ru, and can change or remove the moments, and with them the order and any gap."]}}